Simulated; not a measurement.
{"film": "amorphous In–Ga–Zn oxide (In:Ga:Zn = 1:3:6)", "defect": "one added H", "method": "Plane-wave PAW DFT in VASP 6.6.1, with the potentials In_d, Ga_d_GW, Zn, O and H, at 450 eV, in a periodic amorphous cell of about 72 metal atoms, made self-consistent at the one k-point (¼, ¼, ¼). Each run begins with a rough one in PBEsol, which in a charged cell gives a BRMIX warning, as it starts from neutral atoms. Every run is a single point at a structure that r²SCAN relaxed in our DFT code, in a cell that a learned potential had quenched. A defect's structure is a minimum from a search about one site. It needn't be the lowest there, nor its charge the stable one. The cell has one defect for about 100 O, and a uniform background cancels any charge. Its O are matched to the perfect film's by the least movement, which also names any vacant site, and a distance from the defect is from the nearest of that site and its H. r²SCAN and LAK are meta-GGAs, and HSE06 is a screened hybrid. A quadrupole coupling, as NMR sees it, is C_Q = eQV_zz/h, where V_zz is the largest principal value in size of the electric field gradient at the nucleus, with the atoms at rest and no spin. η is that tensor's asymmetry, from 0 to 1, and near 1 the sign of C_Q means little. Q is 2.85783 for ²H, −25.58 for ¹⁷O, 772 for ¹¹⁵In, 107 for ⁷¹Ga and 122 for ⁶⁷Zn, in mb (Pyykkö, Mol. Phys. 116, 1328, 2018), the last good to 8%. The cores are frozen, so their polarisation is left out. The atoms described are any H, any hydroxyl's O, the nearest metal to any H on metal and, where electrons are trapped, the nearby metal or pair of metals whose spheres gain most s electrons in r²SCAN. Beside an H, those must also match the metals that hold the electrons in our DFT code. If that leaves no O or no metal, the most changed one is added, which is that within 4 Å whose 1s level the defect moves most, up or down. In, Ga and Zn count as bonded to O within 2.65, 2.35 and 2.5 Å, and to H within 2.45, 2.2 and 2.25, and H to O within 1.3.", "film's_making": "The film is modelled by 8 cubic, periodic and stoichiometric cells of 154 atoms, with no surface and no hydrogen of their own. A learned potential cooled each from a melt, at 10 K/ps from 1,900 to 700 K, at no pressure. r²SCAN relaxed the cells to zero pressure, though a cube keeps a shear stress of about 1 GPa, and aged them: it put a vacancy (neutral, and +2) or a proton at each O, or a hydride beside each metal atom, relaxed, undid that and relaxed again, and kept any form that was over 0.04 eV lower with no O–O or metal–metal bond. A wider search can still find lower ones. A sputtered or ALD film isn't made so, and its structure may differ.", "known_errors": "Against PySCF's r²SCAN with all electrons in 11 small molecules, the gradients at In, Ga and Zn were on average 10 to 12% too small with the usual potentials, and 2 to 4% with semicore ones, which free the next s and p shells. With either they were about 4% too small at O, and 3% too large at H. In four cells of amorphous InGaZnO₄, semicore potentials raised In's by 10%, Ga's by 9% and Zn's by 4%. No value here is corrected for that. In five defects' cells with the usual potentials, a cutoff of 600 eV or four k-points moved an element's in r²SCAN by under 1% on average. No larger cell was tried, and no second code has repeated a film.", "lab_check": "Against seven measured couplings of Zn, Ga and O in crystalline oxides and hydroxides, r²SCAN's median miss was 20%, which misses our bar of 15%, LAK's 20% and HSE06's 18%. r²SCAN's were 20 to 26% too small at three Ga, 43% at the one Zn, and up to 17% too large at three O. With semicore potentials, which we tried afterwards, its median miss was 18%. We found none at In or H, or in a film.", "series": "Quadrupole couplings: added H atoms in amorphous In–Ga–Zn oxide (In:Ga:Zn = 1:3:6)", "cell": {"name": "cell 8, site 132", "atoms_with_no_defect": "In7 Ga21 Zn42 O84", "side_Å": 12.48, "film's_density_g/cm³": 5.44}, "charge": "−1", "hydrogen_is": "a hydroxyl", "atoms_within_4_Å_of_the_defect_or_described_below,_by_their_numbers_in_this_cell,_xyz_in_Å": "H 154: 0.00 0.00 0.00; O 124: -0.61 0.04 0.75; Zn 45: -1.05 -1.92 0.85; Zn 65: -2.13 1.17 -0.52; O 137: 1.18 -2.09 -0.84; Ga 23: 0.51 0.02 2.52; Ga 15: 1.68 1.97 0.09; O 107: 2.56 0.42 -0.41; Zn 39: -1.39 -0.17 -2.35; Ga 14: 2.00 -0.73 -1.73; O 143: 1.32 1.62 1.88; O 95: 0.67 -1.93 2.00; O 136: 0.57 2.62 -1.20; O 132: 0.73 -0.01 -2.90; Zn 66: 2.04 -2.89 0.67; O 108: -1.06 0.11 3.49; O 139: -2.86 -1.85 1.46; Zn 29: 0.90 1.93 -3.05; O 141: -1.22 -3.50 -0.35; O 97: -0.86 -2.13 -3.09; O 112: -2.50 3.07 -0.40", "about_this_form": ["In r²SCAN this form's highest filled level lies over the conduction edge or within 0.3 eV of it, so in a larger cell the band may take its electrons.", "Its H is bonded as at charge +1, and metals nearby trap the two further electrons. Except in Ga-rich films with no In, such forms nearly always lie over their site's form at +1 in HSE06, even with the Fermi level at the conduction edge."], "nuclei": [{"nucleus": "²H of atom 154", "is": "a hydroxyl's H", "neighbours_(and_how_many_O_each_metal_has)": "nearest O at 0.967 and 2.54 Å; its O has Zn at 2.02 Å (4 O), Ga at 2.10 Å (5 O), Zn at 2.28 Å (3 O)", "C_Q_MHz": {"r²SCAN": 0.3, "LAK": 0.301, "HSE06": 0.303}, "η": {"r²SCAN": 0.01, "LAK": 0.01, "HSE06": 0.01}}, {"nucleus": "¹⁷O of atom 124", "is": "a hydroxyl's O", "neighbours_(and_how_many_O_each_metal_has)": "Zn at 2.02 Å (4 O), Ga at 2.10 Å (5 O), Zn at 2.28 Å (3 O); H at 0.967 Å", "from_the_defect_Å": 0.97, "in_the_perfect_film": "Zn at 1.83 Å (3 O), Zn at 1.88 Å (4 O), Zn at 1.95 Å (4 O)", "moved_from_there_Å": 1.37, "in_the_perfect_film_in_r²SCAN": {"C_Q_MHz": 5.22, "η": 0.28}, "C_Q_MHz": {"r²SCAN": -6.29, "LAK": -6.68, "HSE06": -6.33}, "η": {"r²SCAN": 0.18, "LAK": 0.15, "HSE06": 0.16}}, {"nucleus": "⁶⁷Zn of atom 39", "is": "a metal with a share of the trapped electrons", "neighbours": "O at 2.01, 2.16 and 2.20 Å; nearest metal Zn at 2.39 Å", "from_the_defect_Å": 2.74, "in_the_perfect_film": "O at 1.88, 1.97, 2.05 and 2.06 Å; nearest metal Zn at 2.75 Å", "moved_from_there_Å": 0.26, "s_electrons_gained_in_r²SCAN": 0.13, "in_the_perfect_film_in_r²SCAN": {"C_Q_MHz": 24.1, "η": 0.91}, "C_Q_MHz": {"r²SCAN": 25.0, "LAK": 25.5, "HSE06": 25.8}, "η": {"r²SCAN": 0.76, "LAK": 0.79, "HSE06": 0.83}}], "other_atoms_within_4_Å": {"columns": "the atom (and its neighbours), its distance from the defect in Å, C_Q in MHz in the perfect film in r²SCAN, the same here in r²SCAN, LAK and HSE06, and η here in r²SCAN", "rows": ["Zn 45 (4 O) 2.35 8.6 26.7 27.2 26.8 0.27", "Zn 65 (3 O) 2.49 49.7 -29.9 -30.6 -31.8 0.31", "O 137 (InGaZn) 2.54 3.94 3.84 3.61 4.00 0.43", "Ga 23 (5 O, was 4 O) 2.57 -10.8 -14.0 -14.1 -14.6 0.37", "Ga 15 (4 O) 2.59 19.8 -18.1 -18.3 -19.1 0.89", "O 107 (InGa2) 2.63 5.36 5.10 4.78 5.32 0.36", "Ga 14 (4 O) 2.74 10.3 -8.8 -8.7 -9.0 0.95", "O 143 (Ga2Zn) 2.82 5.62 5.18 4.90 5.34 0.94", "O 95 (Ga2Zn2) 2.86 -3.93 -3.25 -3.13 -3.37 0.15", "O 136 (InGaZn) 2.94 5.39 5.52 5.29 5.68 0.77", "O 132 (GaZn3) 2.99 2.41 2.62 2.49 2.78 0.80", "Zn 66 (4 O) 3.60 31.2 -25.5 -25.7 -26.5 0.58", "O 108 (GaZn2) 3.65 4.18 4.75 4.44 4.91 0.38", "O 139 (GaZn2) 3.71 5.14 5.11 4.78 5.32 0.38", "Zn 29 (4 O) 3.72 16.1 18.2 18.6 18.6 0.62", "O 141 (InGaZn2) 3.72 2.48 2.34 2.27 2.38 0.81", "O 97 (InGaZn2) 3.85 2.58 2.57 2.44 2.74 0.79", "O 112 (InZn2) 3.98 5.72 5.26 4.96 5.46 0.27"]}, "run_times": ["r²SCAN ground state, with core levels and field gradients, in VASP, 2 runs (154 to 155 atoms): 494 to 661 s each on 16 vCPUs (AMD EPYC).", "LAK ground state, with core levels and field gradients, in VASP (155 atoms): 607 s on 16 vCPUs (AMD EPYC).", "HSE06 ground state, with core levels and field gradients, in VASP (155 atoms): 3,044 s on 16 vCPUs (AMD EPYC)."]}